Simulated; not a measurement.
{"formula": "CaHf(SO4)3", "space_group": "R3c", "property": "surface energy and band edges", "of": {"face": "(1 0 -1 4)", "terminations": ["HfO3, with S at 0.52 Å beneath it as cut", "Ca, with O at 0.21 Å beneath it as cut"]}, "method": {"name": "r²SCAN on a slab", "program": "dft"}, "notes": ["The cut breaks 3.4 Ca–O (2.29 Å) and 3.4 Hf–O (2.06 Å) bonds per nm², for the two new faces together.", "The slab's two sides differ, so its energy and stress are their means, and any pair of numbers is in the order of the terminations.", "The slab is bare and stoichiometric. A learned potential (PET-OMat) chose its cut.", "The values leave out spin–orbit coupling.", "The remaining notes are on the crystal's structure and ground state.", "The gap in r²SCAN is typically 20 to 30% too narrow, by our tests."], "caution": "Some of these results are doubtful; see the notes after them.", "values": {"mean_surface_energy_J_per_m2": null, "ionisation_energy_eV": null, "electron_affinity_eV": null}, "structure": {"cell": {"a": 8.948, "c": 23.542}, "sites": [["Ca", "6a", 0, 0, -0.0015], ["Hf", "6a", 0, 0, 0.2103], ["S", "18b", 0.0702, 0.3718, 0.2763], ["O", "18b", 0.0279, 0.207, 0.5617], ["O", "18b", 0.0786, 0.2126, 0.2616], ["O", "18b", 0.0914, 0.4363, 0.6277], ["O", "18b", 0.194, 0.452, 0.3253]], "relaxed_in": "r²SCAN", "starting_structure": "a calculated one from the Materials Project", "slab": {"atoms": 170, "thickness_A": 23.4, "surface_cell": {"a": 8.95, "b": 12.97, "gamma": 90.0}}}, "ground_state": {"method": "r²SCAN", "program": "dft", "energy_above_hull_meV_per_atom": 0, "magnetic_order": "none"}, "notes_on_the_results": {"notes": ["As cut, the slab has an electric field inside, from a polar cut or from charge that passes between its sides, and it wasn't relaxed. Another termination of this face needn't have one. Such a field tilts a slab's levels, and makes its energy depend on its thickness. So its figures are unreliable, and none is given as a value."], "on_the_method": {"known_error": "None applies, since it gives no value."}}, "run_times": {"this_property": ["The learned potential PET-OMat, first guess at the structure, which DFT may not use (34 atoms): 10 s on 4 vCPUs (Intel Xeon).", "The learned potential PET-OMat, screening and relaxations of candidate slabs, 6 runs: from 4.5 min (at most 128 atoms, 1 face) to 17 min (at most 200 atoms, 5 faces) on 16 vCPUs, summing to 64 min.", "r²SCAN single point, 17 runs: from 33 s (34 atoms, 42 k-points) to 11 min (170 atoms, 28 k-points, cell with vacuum) on 16 vCPUs, summing to 76 min.", "r²SCAN single point, 4 runs (34 atoms): from 27 s to 69 s (both of those: 36 k-points) on 4 vCPUs, summing to 3.3 min.", "r²SCAN relaxation in a fixed cell, 2 runs (4 k-points, cell with vacuum): 70 s (102 atoms, 6 steps) and 3.6 min (170 atoms, 8 steps) on 16 vCPUs (AMD EPYC).", "r²SCAN single point with band energies (170 atoms, 6 k-points, bands at 14 k-points, cell with vacuum): 8.4 min on 16 vCPUs (AMD EPYC).", "r²SCAN single point with band energies (34 atoms, 16 k-points, bands at 1 k-point): 16 s on 4 vCPUs (AMD EPYC).", "HSE06 single point (34 atoms, 16 k-points): 33 s on 16 vCPUs (AMD EPYC).", "Together these used 41 vCPU-hours.", "These runs were for 6 cuts of its faces together."]}}